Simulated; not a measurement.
{"formula": "GdAuIn", "space_group": "P-62m", "property": "magnetic moments under pressure", "method": {"name": "r²SCAN, from cells of slightly less and more volume with the shape and atoms relaxed, at 0 K", "program": "dft", "known_error": "In our tests of r²SCAN on three strongly magnetic metals, the net moment's fall with pressure was within 12% of the measured one in two of them, but three times too small in YFe₂, and in 29 crystals whose d ln m/d ln V was 1 or more, another meta-GGA found no magnetic order in half, and typically differed by a factor of two in the rest."}, "notes": ["The values leave out spin–orbit coupling.", "The remaining notes are on the crystal's structure and ground state.", "r²SCAN can choose the wrong magnetic order in a metal."], "values": {"log_moment_slope_with_log_volume": 0.05, "hydrostatic_bulk_modulus_GPa": 90.1}, "structure": {"cell": {"a": 7.729, "c": 4.05}, "sites": [["Gd", "3f", 0.4074, 0, 0], ["Au", "1a", 0, 0, 0], ["Au", "2d", "1/3", "2/3", 0.5], ["In", "3g", 0.7427, 0, 0.5]], "relaxed_in": "r²SCAN", "starting_structure": "a measured one from the Crystallography Open Database"}, "ground_state": {"method": "r²SCAN", "program": "dft", "energy_above_hull_meV_per_atom": 0, "magnetic_order": "antiferromagnetic"}, "notes_on_the_results": {"notes": ["With 2% less and more volume (steps of 0.02 in ln V), and the shape and atoms relaxed, in the same magnetic order, the pressure changes by +1.89 and −1.72 GPa, which is a bulk modulus of 90.1 GPa. Each 1% of volume changes a by 0.30% and c by 0.40%.", "The integral of the spin density's size, which is 2.47 μB per atom, changes by −0.09% when squeezed and by +0.09% when stretched, so d ln m/d ln V is 0.05."]}, "run_times": {"this_property": ["r²SCAN relaxation in a fixed cell, 8 runs (18 atoms, 240 k-points, spin-polarised): from 2.2 min (2 steps) to 3.2 min (3 steps) on 16 vCPUs (AMD EPYC), summing to 22 min."]}}